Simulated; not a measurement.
{"material": "amorphous SiO₂/largely crystalline HfO₂ with an oxide layer of 75% Te and 25% Ga", "family": "dipole layers between amorphous silica and largely crystalline hafnia", "design": {"dopant": "Ga", "codopant": "Te", "share": 75}, "added_cations_1e14_per_cm2": {"Ga": 1.81, "Te": 5.44}, "method": "Learned potentials made this structure. NEP89 quenched the two films, and PET-MAD relaxed them, and then, with every mass set to 25 u, melted the middle of the stack at 5000 K, held it at 3200 K for 4.5 ps, cooled it to 1400 K in 9 ps and then to 100 K, and relaxed it. r²SCAN at 500 eV (PAW, Γ point, dipole correction) then relaxed it for up to 12 steps, towards 0.12 eV/Å. Atoms tagged 0 stayed where the potentials put them, and those tagged 2 moved as one body. The undoped stacks' and crystalline oxides' values were calculated beforehand in the DFT code, with the same PAW files. A threshold shift is the vacuum step of a blank, which is the same stack with a layer of HfO₂, less this stack's.", "check_against_measurements": "This method missed its check: for six elements, differences between mean shifts were 0.32 V off, where 0.25 was allowed and predicting no change gives 0.44. That supports a large change's direction, and not its size. The other quantities are unchecked. No measured shift was compared for Ga. No measured shift was compared for Te.", "limits": "There is no silicon channel, gate metal or fixed charge, and the layer was put at the interface by hand. The potentials have no explicit long-range electrostatics. PET-MAD's energies favour large dipoles more than r²SCAN's do, so it probably exaggerates differences between layers. The slab's free faces can set its gap. The melt's height is fixed by an assumed volume for each oxide, which the added thickness mostly repeats.", "note": "This is one small glass. Its step scatters from glass to glass by 0.6 to 1.2 V, depending on the layer, so only the mean of many is a prediction. A state's shares are as the DFT code divides it among the atoms, and another division would give other shares.", "zero_of_the_shifts": "The blank only adds HfO₂ to HfO₂, which should shift nothing, yet its vacuum step lies 0.26 ± 0.05 V from that of the stack with no layer, for an unknown cause. So the zero of these shifts is unsure by about that much, and those from the blank were mostly more negative than the measured ones.", "threshold_shift_of_all_cells_V": {"mean": -0.64, "standard_error": 0.068, "cells": 127, "mean_from_the_stack_with_no_layer": -0.374}, "r2SCAN": {"vacuum_step_hafnia_less_silica_eV": 0.399, "slab_gap_eV": 1.731, "highest_filled_state_shares": {"O": 0.93, "Si": 0.0, "Hf": 0.06, "Te": 0.0, "Ga": 0.0}, "lowest_empty_state_shares": {"O": 0.42, "Si": 0.03, "Hf": 0.0, "Te": 0.51, "Ga": 0.03}, "threshold_shift_V": -1.426, "largest_force_left_eV_per_angstrom": 0.074, "dopants": {"Ga": {"effective_coordination_number": 3.92, "oxygen_bond_angstrom": 1.876, "share_of_its_oxygens_on_Si": 0.29, "share_of_its_oxygens_on_Hf": 0.43}, "Te": {"effective_coordination_number": 3.29, "oxygen_bond_angstrom": 1.926, "share_of_its_oxygens_on_Si": 0.32, "share_of_its_oxygens_on_Hf": 0.42}}, "Si_O_Si_bridges": 43, "oxygens_on_one_Si": 10, "O_O_bonds": 0}, "structure_from_the_learned_potentials": {"cell_angstrom": [10.5, 10.5, 30.0], "elements": "O Si O Si O O O O O O Si O Si O O O O Si O Si O O O Si O O Si O O O O Si Si Si O O Si O Si O O O O O O O Si Si Si O Si O Si Si O Si O O O O Si O Si Si O O O O O O Si O O Hf O O O O O O O Hf O O Hf O O Hf Hf Hf Hf O O O O O Hf O O O O O Hf O Hf Hf Hf O Hf O Hf Hf O O O Hf O Hf Hf O O O O Hf O O O O O O Hf O O Hf O O Hf O O Hf Hf O O O O Te O O O Te O Te O Ga O O O O O Te O Te Ga O O O Te", "tags": "10001100010110110101101110011001111100011100111000100111100001000000010011211212221112221112221121211221212112211211211221221222211222112112221111111111111111111111111", "positions_angstrom": [[1.188, 3.2, 10.284], [8.499, 0.38, 6.594], [6.005, 5.307, 8.187], [9.253, 5.872, 7.129], [7.317, 0.667, 12.812], [7.106, 3.804, 9.962], [2.183, 1.842, 8.375], [8.112, 10.235, 8.038], [0.698, 2.908, 6.455], [6.23, 8.829, 9.213], [9.8, 2.844, 7.302], [10.11, 6.31, 10.78], [0.982, 1.854, 9.45], [5.594, 0.103, 7.568], [2.634, 5.374, 11.002], [8.764, 2.372, 11.428], [1.512, 9.627, 8.044], [6.235, 8.002, 10.587], [10.091, 1.973, 8.638], [9.168, 7.335, 9.955], [4.553, 4.224, 10.074], [7.318, 10.379, 5.582], [6.589, 0.711, 10.15], [4.251, 5.442, 11.125], [5.917, 9.174, 11.724], [7.854, 5.862, 6.297], [1.434, 7.113, 6.28], [9.933, 4.348, 15.326], [4.818, 1.116, 12.113], [1.994, 0.681, 6.015], [9.397, 4.352, 7.668], [10.086, 2.726, 15.288], [8.822, 1.307, 12.66], [1.873, 4.004, 11.478], [10.255, 6.615, 13.43], [9.989, 7.56, 16.244], [5.011, 2.874, 6.38], [5.503, 6.865, 6.079], [4.252, 7.87, 6.087], [7.697, 7.321, 10.698], [4.697, 4.89, 12.59], [9.629, 0.015, 12.169], [9.069, 6.907, 8.393], [4.816, 9.271, 5.371], [9.792, 8.846, 10.082], [2.793, 8.303, 10.031], [7.725, 3.612, 11.445], [2.5, 8.381, 8.436], [2.096, 2.129, 6.771], [8.59, 2.023, 6.572], [0.064, 9.861, 11.07], [5.71, 4.23, 5.798], [5.738, 3.947, 9.063], [9.986, 5.572, 12.24], [8.5, 4.863, 12.156], [6.19, 0.311, 11.71], [0.662, 4.455, 12.434], [1.685, 7.072, 7.9], [0.053, 6.23, 6.162], [9.991, 10.393, 6.288], [1.025, 9.971, 6.514], [9.507, 2.036, 13.902], [6.66, 10.376, 8.75], [6.28, 5.552, 6.586], [3.852, 8.416, 7.554], [5.303, 1.534, 5.498], [3.381, 3.003, 6.345], [5.571, 2.79, 7.924], [1.128, 8.597, 5.685], [2.911, 2.953, 12.196], [5.718, 0.02, 5.945], [2.946, 6.941, 5.594], [0.954, 10.32, 20.958], [1.885, 2.155, 17.502], [6.33, 9.244, 22.809], [5.738, 7.715, 19.256], [0.607, 7.649, 20.362], [6.328, 3.998, 22.81], [9.87, 3.843, 20.265], [8.081, 3.672, 24.621], [8.08, 8.923, 24.622], [4.578, 5.112, 23.104], [6.63, 3.993, 15.464], [3.125, 8.742, 19.97], [9.722, 9.165, 20.505], [9.829, 9.246, 22.806], [1.087, 1.229, 24.569], [8.079, 10.361, 23.096], [3.621, 5.909, 16.922], [2.707, 0.546, 20.293], [9.502, 3.048, 18.649], [9.832, 1.271, 22.614], [4.581, 1.229, 24.568], [2.826, 3.999, 22.811], [6.516, 3.18, 12.448], [3.37, 3.604, 17.438], [4.58, 10.36, 23.096], [4.617, 0.234, 20.907], [1.077, 3.67, 24.629], [9.04, 2.129, 16.409], [7.916, 5.189, 20.97], [6.329, 6.522, 22.619], [2.829, 7.776, 24.2], [8.406, 7.569, 20.422], [2.828, 2.523, 24.196], [3.901, 3.998, 19.445], [9.83, 2.525, 24.197], [2.92, 5.841, 18.884], [9.031, 0.375, 17.403], [1.075, 8.923, 24.623], [1.079, 5.11, 23.103], [9.838, 5.855, 20.349], [4.643, 5.404, 20.889], [2.832, 1.276, 22.608], [8.051, 10.328, 20.956], [2.458, 6.896, 20.549], [4.575, 3.67, 24.624], [6.522, 6.531, 20.594], [4.485, 9.072, 18.547], [9.832, 3.995, 22.81], [8.072, 1.233, 24.566], [2.626, 2.51, 19.786], [1.085, 6.482, 24.572], [1.078, 10.362, 23.095], [5.929, 10.443, 18.602], [2.834, 6.526, 22.616], [2.828, 9.25, 22.814], [9.829, 6.521, 22.619], [8.081, 6.481, 24.574], [1.234, 5.34, 21.038], [6.481, 0.956, 20.153], [6.327, 1.272, 22.61], [4.58, 8.919, 24.622], [6.33, 7.773, 24.201], [1.779, 5.976, 15.875], [0.697, 3.801, 17.755], [9.83, 7.778, 24.198], [3.861, 7.853, 17.101], [5.351, 5.021, 17.98], [6.327, 2.524, 24.194], [8.081, 5.111, 23.101], [4.579, 6.479, 24.578], [7.896, 9.389, 16.604], [0.195, 1.355, 18.422], [0.945, 0.515, 10.358], [2.918, 8.715, 11.92], [5.609, 2.83, 19.507], [8.048, 1.526, 18.841], [0.113, 10.31, 16.184], [1.03, 8.777, 16.642], [1.671, 8.577, 14.886], [8.375, 7.726, 17.412], [7.418, 6.717, 15.966], [0.193, 5.282, 16.738], [9.634, 9.203, 18.511], [1.072, 8.984, 12.016], [9.893, 6.023, 18.288], [1.121, 2.256, 15.635], [4.75, 5.915, 15.246], [6.32, 3.414, 17.484], [2.798, 7.142, 12.899], [6.523, 5.694, 14.676], [1.372, 6.891, 14.212], [2.946, 0.355, 18.257], [5.058, 6.844, 10.819], [7.882, 4.222, 18.049], [4.676, 2.918, 13.034]]}, "structure_after_r2SCAN": {"cell_angstrom": [10.5, 10.5, 30.0], "elements": "O Si O Si O O O O O O Si O Si O O O O Si O Si O O O Si O O Si O O O O Si Si Si O O Si O Si O O O O O O O Si Si Si O Si O Si Si O Si O O O O Si O Si Si O O O O O O Si O O Hf O O O O O O O Hf O O Hf O O Hf Hf Hf Hf O O O O O Hf O O O O O Hf O Hf Hf Hf O Hf O Hf Hf O O O Hf O Hf Hf O O O O Hf O O O O O O Hf O O Hf O O Hf O O Hf Hf O O O O Te O O O Te O Te O Ga O O O O O Te O Te Ga O O O Te", "tags": "10001100010110110101101110011001111100011100111000100111100001000000010011211212221112221112221121211221212112211211211221221222211222112112221111111111111111111111111", "positions_angstrom": [[1.18, 3.198, 10.304], [8.499, 0.38, 6.594], [6.005, 5.307, 8.187], [9.253, 5.872, 7.129], [7.22, 0.612, 12.766], [7.114, 3.802, 9.902], [2.183, 1.842, 8.375], [8.112, 10.235, 8.038], [0.698, 2.908, 6.455], [6.232, 8.82, 9.185], [9.8, 2.844, 7.302], [10.049, 6.292, 10.742], [0.978, 1.86, 9.461], [5.594, 0.103, 7.568], [2.608, 5.377, 11.005], [8.668, 2.309, 11.34], [1.512, 9.627, 8.044], [6.177, 7.99, 10.563], [10.091, 1.973, 8.638], [9.113, 7.34, 9.957], [4.543, 4.203, 10.069], [7.318, 10.379, 5.582], [6.516, 0.709, 10.131], [4.223, 5.414, 11.123], [5.808, 9.158, 11.678], [7.854, 5.862, 6.297], [1.434, 7.113, 6.28], [9.505, 4.534, 15.2], [4.718, 1.112, 12.082], [1.994, 0.681, 6.015], [9.397, 4.352, 7.668], [9.653, 2.913, 15.235], [8.696, 1.301, 12.621], [1.822, 4.028, 11.516], [10.027, 6.686, 13.34], [9.408, 7.793, 16.133], [5.011, 2.874, 6.38], [5.503, 6.865, 6.079], [4.252, 7.87, 6.087], [7.638, 7.304, 10.682], [4.643, 4.876, 12.599], [9.597, 0.048, 12.194], [9.069, 6.907, 8.393], [4.816, 9.271, 5.371], [9.686, 8.872, 10.08], [2.803, 8.327, 10.027], [7.667, 3.575, 11.401], [2.5, 8.381, 8.436], [2.096, 2.129, 6.771], [8.59, 2.023, 6.572], [-0.021, 9.887, 11.059], [5.71, 4.23, 5.798], [5.738, 3.947, 9.063], [9.872, 5.572, 12.212], [8.42, 4.825, 12.098], [6.074, 0.296, 11.679], [0.586, 4.501, 12.426], [1.685, 7.072, 7.9], [0.053, 6.23, 6.162], [9.991, 10.393, 6.288], [1.025, 9.971, 6.514], [9.22, 2.167, 13.833], [6.66, 10.376, 8.75], [6.28, 5.552, 6.586], [3.852, 8.416, 7.554], [5.303, 1.534, 5.498], [3.381, 3.003, 6.345], [5.571, 2.79, 7.924], [1.128, 8.597, 5.685], [2.854, 2.997, 12.261], [5.718, 0.02, 5.945], [2.946, 6.941, 5.594], [0.235, 10.558, 20.864], [1.315, 2.379, 17.504], [5.615, 9.488, 22.702], [5.002, 8.007, 19.237], [-0.096, 7.885, 20.264], [5.612, 4.241, 22.703], [9.177, 4.083, 20.143], [7.365, 3.915, 24.514], [7.365, 9.167, 24.515], [3.863, 5.356, 22.997], [5.973, 4.237, 15.23], [2.376, 9.016, 19.892], [9.03, 9.385, 20.413], [9.114, 9.489, 22.699], [0.371, 1.473, 24.462], [7.363, 10.604, 22.989], [3.107, 6.242, 16.904], [2.002, 0.759, 20.253], [8.875, 3.268, 18.526], [9.117, 1.515, 22.508], [3.865, 1.473, 24.461], [2.111, 4.242, 22.704], [6.402, 3.126, 12.314], [2.819, 3.834, 17.407], [3.865, 10.603, 22.99], [3.944, 0.454, 20.771], [0.362, 3.913, 24.522], [8.509, 2.36, 16.275], [7.216, 5.426, 20.864], [5.614, 6.766, 22.512], [2.113, 8.019, 24.093], [7.709, 7.8, 20.279], [2.113, 2.766, 24.089], [3.202, 4.256, 19.385], [9.114, 2.769, 24.09], [2.276, 6.1, 18.797], [8.385, 0.598, 17.269], [0.36, 9.166, 24.516], [0.364, 5.354, 22.996], [9.143, 6.082, 20.245], [3.942, 5.644, 20.805], [2.116, 1.519, 22.502], [7.348, 10.564, 20.836], [1.757, 7.151, 20.461], [3.86, 3.913, 24.517], [5.814, 6.756, 20.489], [3.793, 9.383, 18.511], [9.117, 4.238, 22.703], [7.357, 1.476, 24.459], [1.973, 2.734, 19.708], [0.37, 6.726, 24.466], [0.363, 10.605, 22.988], [5.267, 10.72, 18.473], [2.118, 6.769, 22.509], [2.112, 9.494, 22.707], [9.114, 6.765, 22.512], [7.366, 6.725, 24.467], [0.545, 5.582, 20.919], [5.823, 1.187, 20.042], [5.612, 1.516, 22.503], [3.865, 9.163, 24.515], [5.615, 8.017, 24.094], [1.288, 6.197, 15.86], [0.105, 4.032, 17.694], [9.114, 8.021, 24.091], [3.217, 8.182, 17.033], [4.763, 5.318, 17.97], [5.612, 2.768, 24.087], [7.366, 5.355, 22.994], [3.864, 6.722, 24.471], [7.276, 9.581, 16.475], [-0.437, 1.569, 18.312], [0.899, 0.512, 10.346], [2.814, 8.72, 11.941], [4.986, 3.105, 19.365], [7.385, 1.76, 18.683], [-0.55, 10.521, 15.998], [0.396, 9.037, 16.503], [1.133, 8.802, 14.787], [7.798, 7.943, 17.334], [6.899, 6.775, 16.029], [-0.35, 5.503, 16.652], [9.018, 9.468, 18.404], [0.982, 8.949, 11.934], [9.265, 6.25, 18.158], [0.668, 2.438, 15.615], [4.237, 6.283, 15.211], [5.636, 3.654, 17.468], [2.6, 7.2, 12.96], [5.976, 5.986, 14.604], [1.065, 7.072, 14.195], [2.301, 0.595, 18.194], [5.016, 6.82, 10.803], [7.243, 4.412, 17.929], [4.64, 2.895, 13.058]]}, "run_times": ["melt and quench of 2 cells with the learned potential PET-MAD, 64 runs (167 atoms): 2,304 to 5,700 s each on 4 vCPUs (AMD EPYC, Intel Xeon).", "r²SCAN relaxation, 128 runs (167 atoms): 124 to 1,288 s each on 16 vCPUs (AMD EPYC, Intel Xeon).", "HSE06 single point, 3 runs (167 atoms): 437 to 602 s each on 16 vCPUs (AMD EPYC)."]}